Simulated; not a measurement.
{"formula": "Rb2NaAl6F21", "space_group": "C2", "property": "point defect", "of": {"defect": "F vacancy", "site": ["F", "4c", 0.1401, 0.7172, 0.12]}, "method": {"name": "DD-RSH-CAM supercell at one k-point, with the atoms held where r²SCAN left them after a search in PBEsol, and corrected for its size", "program": "VASP 6.6.1, with our DFT code for the band gap and the permittivities, and pydefect 0.10.1 for the correction", "known_error": "Seven anion vacancies' levels were 0.2 eV from measured ones on average."}, "notes": ["In our tests on seven alkali halides, DD-RSH-CAM's gap was within 0.45 eV of the measured one in five, and 0.8 and 1.3 eV too wide in the two fluorides. So this gap may be too wide, and levels may lie nearer one edge or both than is given.", "The remaining notes are on the crystal's structure and ground state.", "The gap of a halide in r²SCAN is typically 25 to 35% too narrow, by our tests."], "caution": "Some of these results are doubtful; see the notes after them.", "values": {"host_band_gap_eV": 14.58, "stable_charges": [1, 0, -1], "transition_levels": [{"charges": "+1/0", "above_valence_band_eV": 10.97, "below_conduction_band_eV": 3.6}, {"charges": "0/-1", "above_valence_band_eV": 11.95, "below_conduction_band_eV": 2.63}]}, "structure": {"cell": {"a": 12.044, "b": 6.976, "c": 10.148, "beta": 113.19}, "sites": [["Rb", "4c", 0.1369, 0, 0.9066], ["Na", "2a", 0, 0.4787, 0], ["Al", "4c", 0.0635, 0.4653, 0.6909], ["Al", "4c", 0.1867, 0.7162, 0.3069], ["Al", "4c", 0.1867, 0.2156, 0.3099], ["F", "2b", 0, 0.5127, 0.5], ["F", "4c", 0.0347, 0.6492, 0.2863], ["F", "4c", 0.0525, 0.2841, 0.3395], ["F", "4c", 0.1076, 0.224, 0.1252], ["F", "4c", 0.1231, 0.4226, 0.8757], ["F", "4c", 0.1454, 0.9649, 0.3118], ["F", "4c", 0.1401, 0.7172, 0.12], ["F", "4c", 0.1603, 0.2835, 0.6642], ["F", "4c", 0.1754, 0.6498, 0.7119], ["F", "4c", 0.2305, 0.7047, 0.4989], ["F", "4c", 0.2308, 0.4658, 0.3133]], "relaxed_in": "r²SCAN", "starting_structure": "a calculated one from the Open Quantum Materials Database"}, "ground_state": {"method": "r²SCAN", "program": "our DFT code", "energy_above_hull_meV_per_atom": 1, "magnetic_order": "none"}, "notes_on_the_results": {"notes": ["By its imaginary polar vibration the perfect crystal would distort at 0 K, and these numbers are for the undistorted form.", "Charges from +1 to −1 were calculated, in a supercell of 90 atoms whose images lie 10.1 Å apart. There, at one mean-value k-point, away from Γ, VASP relaxed seven defect structures with PBEsol, and then, with r²SCAN, the best at each charge that the defect held. A relaxation stops, often at its first step in the second functional, once it is predicted to gain under 4 meV more in the first or 8 meV in the second, and that gain is counted. One that runs out of steps may have up to 50 meV left. The size correction (after Kumagai and Oba) uses a static permittivity taken as 4.8 to 11.7 by axis. In our DFT code's perturbation theory with r²SCAN a polar vibration is imaginary, at 25i cm⁻¹, so the crystal has no static permittivity of its own, and that vibration is taken as real and very soft. Of three sites it is on the one that is lowest at a charge of +1, by 0.36 and 0.50 eV in PBEsol. Its other charges were started only there, and on another site its levels may differ. Of the eleven sites that F has, only three were calculated.", "VASP then ran DD-RSH-CAM on three of the defect's structures and on the perfect cell, with the atoms held. Those are the states that were stable in r²SCAN or might become so, and the hybrid hasn't tested any other charge. The valence-band top is the perfect cell's highest level, moved by r²SCAN's step from its k-point to the true top, and the gap of 14.6 eV is DD-RSH-CAM's by our DFT code. DD-RSH-CAM's share of exact exchange falls from 100% at short range to 54% at long range, which is the inverse of the crystal's electronic permittivity, and is half way between at 0.3 Å.", "As the Fermi level rises through the gap, the defect's charge goes from +1 to 0, then −1. (+1/0) lies 10.97 eV above the valence-band top and 3.60 eV below the conduction-band bottom. (0/−1) lies 11.95 eV above the valence-band top and 2.63 eV below the conduction-band bottom.", "Counting from the valence-band top, the study from r²SCAN's energies, in HSE06's gap of 9.6 eV, has (+1/0) at 7.28 eV; (0/−1) at 8.39 eV. That puts (+1/0) 2.28 eV and (0/−1) 1.17 eV below HSE06's conduction-band bottom.", "At a charge of +1, its nearest Al (at first 1.75 Å away) moves about 0.3 Å outwards. At a charge of 0, with one unpaired electron and 56% of the atoms' spin on one Al, its nearest Al (at first 1.75 Å away) moves by under 0.05 Å on average. At a charge of −1, its nearest Al (at first 1.75 Å away) moves about 0.35 Å inwards."]}, "run_times": {"this_property": ["Our DFT code, r²SCAN DFPT permittivity and Born charges with their ground state (30 atoms, 24 k-points, further k-points of its own for the field's response): 18 s on 16 vCPUs (Intel Xeon).", "Our DFT code, RPA@r²SCAN dielectric matrix at one q-point with its ground state (30 atoms, 3 k-points, 1,635 empty bands, 150 eV screening cutoff): 2.2 min on 16 vCPUs (Intel Xeon).", "Our DFT code, DD-RSH-CAM single point (30 atoms, 15 k-points): 2.0 min on 16 vCPUs (Intel Xeon).", "Our DFT code, DD-RSH-CAM's screened stand-in single point with band energies (30 atoms, 15 k-points, bands at 1 k-point): 1.9 min on 16 vCPUs (Intel Xeon).", "Our DFT code, r²SCAN single point (30 atoms, 24 k-points): 16 s on 4 vCPUs (Intel Xeon).", "Our DFT code, HSE06 single point with band energies (30 atoms, 15 k-points, bands at 1 k-point): 95 s on 16 vCPUs (Intel Xeon).", "Our DFT code, r²SCAN single point with band energies (30 atoms, 63 k-points, bands at 4 k-points): 8 s on 16 vCPUs (AMD EPYC).", "Our DFT code, r²SCAN DFPT Γ-point phonons, permittivity and Born charges with their ground state (30 atoms, 24 k-points, further k-points of its own for the field's response): 1.7 min on 16 vCPUs (Intel Xeon).", "pydefect, finite-size charge corrections, 8 runs: 2 to 4 s each on 4 vCPUs, summing to 19 s.", "Its runs, timed or not, include those on the perfect crystal, and the semilocal search for the defect's structures."]}}